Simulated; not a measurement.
{"property": "capture of carriers at a defect's level", "host": "wurtzite GaN", "formula": "GaN", "space_group": "P6_3mc", "defect": "As on a site of N next to a vacancy of Ga", "symbol": "As_N–v_Ga", "level": "(0/-1)", "method": "Every value is calculated by DFT, and not measured, in our plane-wave PAW DFT code. Each is under its method's name: the screened hybrid HSE06; DD-r²SCAN, which is r²SCAN with a share of 1/ε∞ = 0.184 of unscreened exact exchange; the middle-range hybrid HISS; or plain r²SCAN, whose gap is too narrow. The cell has 156 sites, on r²SCAN's lattice, with one mean-value k-point and smooth cutoffs centred on 480 eV (HSE06 and HISS) and 510 eV (DD-r²SCAN and r²SCAN). Each charge's start came from a search of many sites, shapes and spins in r²SCAN and HSE06, on an earlier build. HSE06 relaxed those starts. To find two states that a downhill path joins, one charge's structure is then given the other charge and relaxed. Each method relaxed both states at those spins, and followed each along the line through the minima, with closed shells kept unpolarised. Lower electronic states were searched for at both minima's structures, and not at the other points. The points take a looser SCF tolerance than the default, which moved a test's energy by under 0.2 meV. Where the carrier leaves its orbital on the defect, the difference of the two curves is extended as a straight line. Levels have Kumagai and Oba's correction (Phys. Rev. B 89, 195205), and count from that method's own band edges. The ions beyond the cell are added, as a second vibration that a point charge displaces, to the relaxation energies, Huang–Rhys factors, light, barriers and cross-sections. Cross-sections follow Alkauskas, Yan and Van de Walle (Phys. Rev. B 90, 075202), on each method's anharmonic curves. All take HSE06's electron–phonon coupling with the bands within 26 meV of the edge, uncorrected for the cell's charge, and a point charge's Sommerfeld factor at HSE06's harmonic mean mass. That analysis is by our own code. There is no spin–orbit coupling, dispersion term, vibrational entropy or narrowing of the gap by vibrations.", "lab_check": {"result": "This kind missed most of the marks that were set before it was compared with measurements. Only its levels passed. The figures are HSE06's, mostly for Si, Ge and GaN, and no gate oxide or silicon nitride was checked.", "levels": "Passed in HSE06 and DD-r²SCAN, and missed in the other two. 55 of 57 were found, and missed by 0.13 eV on average (10% of the gap), and by up to 0.67. DD-r²SCAN's missed by 0.13, HISS's by 0.18 and r²SCAN's by 0.28. Differences within a host missed by 0.14 eV, which is 90% of their mean size, though those over 0.2 eV had the right sign in 93% of pairs. The only three in oxides (Ga₂O₃ and ZnO) were all about 0.4 eV too shallow (34 to 71% of their depth). HSE06's gaps of GaN and AlN are 8% too narrow, and the other hybrids' 5 to 16% too wide. Oxides' gaps may be further off.", "relaxation_energies": "Missed. 20 were too large by 0.17 eV on average (53% of the measured mean), as an offset and not a factor, and the other hybrids' were larger still. In GaN about 0.07 eV of that comes from how the measured ones are defined. Changes within a host were good to 28%, and those over 0.1 eV had the right sign in 96% of pairs. Ten phonon energies were 37% too low, largely as they leave out the ions beyond the cell.", "light": "Missed. All 16 energies were too low, by 0.45 eV on average (17%; DD-r²SCAN's missed by 12% and HISS's by 11%) and by up to 1.3 in ZnO, though changes over 0.2 eV within a host all had the right sign. Ten widths in GaN were within 11% on average, but their order was unreliable.", "cross_sections": "Missed badly. 30 of 44 got a value. The 16 that release under three times their relaxation energy were off by a median factor of 10, and by up to 10⁵. The other 14 were off by a median factor of about 6,000, and by up to 10¹⁰ or more, nearly all too low, as were all 7 at attractive centres.", "barriers": "Missed. The cross-sections' own had a value for only 11, which missed by 0.02 eV on average, or as much as their size. Of the 16 classical barriers on the curves, 8 were under 0.1 eV, and the rest were 0.12 to 2.3 eV. So a high barrier or a small cross-section here doesn't show that the real capture is slow."}, "known_error": "A random sample, of 69 levels of 25 defects, was repeated in HSE06 in a cell about twice as large, at one k-point. In gaps over 2 eV the levels moved by 0.3% of the gap on average, the relaxation energies by 1.5% of their mean and the barriers by 5% of theirs. In narrower gaps those were 1.3%, 7% and 27%, the last mostly in a few cases. Cross-sections typically moved under twofold, but at worst by over 10⁵ (in Ge). By the later, fuller set of those repeats, about one in nine distances between the minima, and one in seven Huang–Rhys factors, moved by 10% or more. Searching 26 crossings in all coordinates changed their barriers by about 20% of their mean, and lowered 5 by over 0.1 eV. In a small cell, VASP's HSE06 repeated 172 sums of the two relaxation energies to 0.3% of their mean in the wider gaps, and to 0.5% in the narrower. In one more it ended in another electronic state, and was 55% higher. A barrier that rests on an extended curve is rough. Searching 61 defects again, with three times the random moves, found a lower state at 7 of their 183 stable charges (4%).", "definitions": "Q is the mass-weighted distance along the straight line from the higher charge's minimum (x = 0) to the lower's (x = 1). A charge's relaxation energy is its energy at the other's structure above its own minimum. Its phonon energy is from the cell's curvature along Q about that minimum, and its Huang–Rhys factor counts the phonons in its relaxation. A barrier on the curves is the least classical energy at which the two states meet, with the carrier at its band's edge. Tunnelling or a crossing off the line can make a real activation energy far lower, and a repulsive centre's field adds to it. Marcus's is (released − λ)²/4λ, for the mean relaxation energy λ, where the two are within twofold. A capture is inverted if it releases more than the final charge's relaxation energy. Light's energies are vertical ones, between the level and that band's edge. They're given where they lie in the gap and both charges keep the carrier on the defect, and don't show that it glows. A width is at half height, for a Gaussian. It takes one vibration along the line for all those in the cell, and so is narrower than they would give wherever soft and stiff ones both take part. A cross-section is for direct capture by many phonons alone, into one final structure, and is the coefficient over √(3kT/m), with the density-of-states mass. It leaves out capture through excited or hydrogen-like states, other vibrations, Auger capture and light, so a real one can be far larger. The carrier is taken to be in its band, though many oxides trap holes by themselves. A host's atom between the sites, with an empty site beside it, has sometimes just swung aside by about 1 Å, with its bonds whole. A small v is a vacancy.", "notes_with_values_in_HSE06_unless_they_name_another_method": ["Some of these results are doubtful; see the notes after them."], "band_gap_eV": {"HSE06": 3.21, "DD-r²SCAN": 3.69, "HISS": 4.06, "r²SCAN": 2.36}, "level_above_valence_band_eV": {"HSE06": 2.96, "DD-r²SCAN": 3.02, "HISS": 3.16, "r²SCAN": 2.19}, "distance_between_the_minima_u½Å": {"HSE06": 10.62, "DD-r²SCAN": 11.04, "HISS": 11.57, "r²SCAN": 10.73}, "longest_move_of_an_atom_Å": {"HSE06": 0.96, "DD-r²SCAN": 1.02, "HISS": 1.06, "r²SCAN": 0.98}, "part_of_each_relaxation_energy_from_ions_beyond_the_cell_eV": 0.14, "states": [{"charge": 0, "net_spin_μB": 1, "structure_in_HSE06": "One As lies on a 4-fold site of Ga, with 3 N at 1.92 to 2.00 Å. A 4-fold site of N is empty, 1.85 Å from the As.", "relaxation_energy_eV": {"HSE06": 1.69, "DD-r²SCAN": 1.49, "HISS": 1.61, "r²SCAN": 1.4}, "phonon_energy_meV": {"HSE06": 24, "DD-r²SCAN": 25, "HISS": 29, "r²SCAN": 24}, "Huang_Rhys_factor": {"HSE06": 65.0, "DD-r²SCAN": 56.0, "HISS": 51.0, "r²SCAN": 55.0}}, {"charge": -1, "net_spin_μB": 0, "structure_in_HSE06": "One As lies 0.89 Å from a 4-fold site of N, with 4 Ga at 2.43 to 3.08 Å and 3 N at 2.48 to 2.49 Å. A 4-fold site of Ga is empty, 1.06 Å from the As.", "relaxation_is_a_rough_one_from_an_extended_curve_in": "r²SCAN", "relaxation_energy_eV": {"HSE06": 0.89, "DD-r²SCAN": 1.15, "HISS": 1.38, "r²SCAN": 2.44}, "phonon_energy_meV": {"HSE06": 21, "DD-r²SCAN": 21, "HISS": 22, "r²SCAN": 21}, "Huang_Rhys_factor": {"HSE06": 37.0, "DD-r²SCAN": 49.0, "HISS": 58.0, "r²SCAN": 110.0}}], "electron_capture": {"reaction": "As_N–v_Ga(0) + e⁻ → As_N–v_Ga(-1)", "centre": "neutral", "energy_released_eV": {"HSE06": 0.26, "DD-r²SCAN": 0.67, "HISS": 0.9, "r²SCAN": 0.17}, "barrier_rests_on_an_extended_curve_in": "HSE06, DD-r²SCAN and r²SCAN", "Marcus's_barrier_eV": {"HSE06": 0.21, "DD-r²SCAN": 0.08, "HISS": 0.06, "r²SCAN": 0.4}, "absorbed_light_that_frees_the_carrier_eV": {"HSE06": 1.94, "DD-r²SCAN": 2.16, "HISS": 2.51, "r²SCAN": 1.57}, "doubts_on_the_cross_section": "The coupling along the line is very weak, as it is where symmetry forbids it, so other vibrations, or a band just past the edge, may carry the capture.", "direct_multiphonon_cross_section_at_300_K_cm²": {"HSE06": "under 1e-24", "DD-r²SCAN": "under 1e-24", "r²SCAN": "under 1e-24"}, "in_HSE06": {"coupling_eV_per_u½Å": 0.0009, "coupling_taken_at": "As_N–v_Ga(-1)", "Sommerfeld_factor_at_300_K": 1.0}}, "hole_capture": {"reaction": "As_N–v_Ga(-1) + h⁺ → As_N–v_Ga(0)", "centre": "attractive", "energy_released_eV": {"HSE06": 2.96, "DD-r²SCAN": 3.02, "HISS": 3.16, "r²SCAN": 2.19}, "barrier_on_the_curves_eV": {"HSE06": "not found, as the level stops moving", "DD-r²SCAN": "not found, as the level stops moving", "HISS": "not found, as the level stops moving"}, "Marcus's_barrier_eV": {"HSE06": 0.54, "DD-r²SCAN": 0.55, "HISS": 0.46, "r²SCAN": 0.01}, "emitted_light_eV": {"HSE06": 1.27, "DD-r²SCAN": 1.53, "HISS": 1.55, "r²SCAN": 0.79}, "its_width_at_0_K_eV": {"HSE06": 0.3, "DD-r²SCAN": 0.3, "HISS": 0.3, "r²SCAN": 0.29}, "doubts_on_the_cross_section": "In r²SCAN the curves cross close to the minimum at which the coupling was taken, where a coupling that is linear in the move vanishes, so the cross-section may be off tenfold or more, mostly by being too small. An attractive centre often captures much faster through its hydrogen-like states.", "direct_multiphonon_cross_section_at_300_K_cm²": {"r²SCAN": 3e-18}, "in_HSE06": {"coupling_eV_per_u½Å": 0.037, "coupling_taken_at": "As_N–v_Ga(-1)", "Sommerfeld_factor_at_300_K": 12.0}}, "agreement_between_methods": {"the_level_lies": {"in the gap's upper half": "HSE06, DD-r²SCAN, HISS and r²SCAN"}, "the_electron's_capture_is": {"not inverted": "HSE06, DD-r²SCAN, HISS and r²SCAN"}, "the_hole's_capture_is": {"inverted": "HSE06, DD-r²SCAN, HISS and r²SCAN"}, "range_of_λ_among_the_hybrids_as_percent_of_its_mean": 15}, "atoms_in_HSE06": {"orbital_that_takes_the_carrier": "By Löwdin's projections at x = 0.67 and one k-point, which can make like atoms differ, it has 23% on As1 (mostly p), 13% on Ga1 (mostly p), 13% on N2 (mostly p), 10% on N3 (mostly p) and 9% on Ga3 (mostly p), and 5% on the half of the atoms that is furthest from the defect.", "bonds_and_near_distances_that_change_most_Å_from_0_to_-1": ["Ga2–As1 3.107 → 2.442", "Ga1–As1 3.044 → 2.434", "Ga3–As1 3.023 → 2.430", "N1–As1 1.924 → 2.478", "N2–As1 1.936 → 2.487", "N3–As1 1.998 → 2.494"], "columns": "atom | place at x = 0, in Å from the defect's middle | move to x = 1, in Å | moments at x = 0 and 1, in μB | Bader charges likewise", "nearest_atoms": ["As1 | 0.76 0.42 0.33 | -0.78 -0.41 -0.37 | 0.15 0.00 | 1.21 -0.19", "Ga1 | -2.28 0.41 0.12 | -0.05 0.23 0.30 | 0.09 0.00 | 1.19 1.43", "Ga2 | -0.92 -0.42 -2.14 | 0.30 0.08 -0.24 | 0.05 0.00 | 1.19 1.43", "Ga3 | -0.76 -2.19 0.26 | 0.14 -0.11 0.15 | 0.22 0.00 | 1.18 1.42", "N1 | 0.90 0.54 2.25 | -0.13 -0.07 0.01 | 0.01 0.00 | -1.62 -1.55", "N2 | 2.43 -0.35 -0.28 | -0.03 -0.10 -0.09 | 0.01 0.00 | -1.62 -1.55", "N3 | 0.91 2.31 -0.27 | -0.12 0.02 -0.10 | 0.06 0.00 | -1.61 -1.56"]}, "curves_in_HSE06": {"columns": "x | Q in u½Å | the cell's energy in eV above its own minimum, of As_N–v_Ga(0) | of As_N–v_Ga(-1). Brackets mark a point that the curve leaves out, as one charge's electrons are changing their state there or before it, and a dash one that wasn't obtained.", "points": ["-0.52 | -5.51 | 2.598 | (3.543)", "-0.39 | -4.14 | 1.414 | (2.371)", "-0.26 | -2.81 | 0.620 | (1.562)", "-0.14 | -1.46 | 0.159 | (1.045)", "0.00 | 0.00 | 0.000 | (0.750)", "0.11 | 1.18 | 0.094 | (0.658)", "0.22 | 2.36 | 0.357 | (0.672)", "0.33 | 3.54 | 0.746 | (0.777)", "0.44 | 4.72 | 1.077 | (0.955)", "0.56 | 5.90 | 1.237 | (1.084)", "0.67 | 7.08 | 1.278 | 0.709", "0.78 | 8.26 | 1.294 | 0.317", "0.89 | 9.44 | 1.370 | 0.079", "1.00 | 10.62 | 1.542 | 0.000", "1.15 | 12.19 | 1.930 | 0.133", "1.32 | 13.98 | 2.573 | 0.578", "1.51 | 15.98 | 3.492 | 1.360", "1.73 | 18.34 | (4.774) | 2.546"]}, "host_crystal": {"primitive_cell_Å": ["3.1839 0.0000 0.0000", "-1.5920 2.7574 0.0000", "0.0000 0.0000 5.1846"], "supercell_matrix": [[3, -1, 1], [-2, -3, 2], [1, -2, -2]], "nearest_image_Å": 12.6, "means_over_directions_in_r²SCAN": {"optical_permittivity": 5.43, "static_permittivity": 9.95, "mean_longitudinal_optical_phonon_meV": 91}, "masses_of_one_band_and_valley_in_HSE06": {"electron": {"density_of_states": 0.2, "harmonic_mean": 0.2}, "hole": {"density_of_states": 1.4, "harmonic_mean": 0.51}}}, "notes_on_the_results": {"notes_with_values_in_HSE06_unless_they_name_another_method": ["The search for starts, in HSE06 or r²SCAN, met a state well under its own lowest As_N–v_Ga(0), at this charge or another, in which the host had rearranged further or another defect had formed. That state wasn't taken as a start.", "In As_N–v_Ga(0) an atom has taken another's site.", "The search for starts, in HSE06 or r²SCAN, met a state well under its own lowest As_N–v_Ga(-1), at this charge or another, in which the host had rearranged further or another defect had formed. That state wasn't taken as a start.", "In HSE06, DD-r²SCAN and HISS the level stops moving along the line before it reaches the valence band. An excited state, which an extended curve may follow, or other motions could still take it there, so this doesn't show that holes are captured slowly.", "In HSE06 and DD-r²SCAN the carrier changes its orbital on the defect between the minima. The curves keep to one orbital, so barriers beyond that change are less sure.", "In HSE06, DD-r²SCAN and r²SCAN an atom moves by over 0.6 Å, so one straight vibration describes the change only roughly.", "In HISS an atom ended over 0.25 Å from its start, so the values are for another structure than HSE06's.", "In HISS the carrier moves to other atoms on the way to the valence band, and the curves follow it. Its first orbital might still reach the band.", "In HISS a curve has a hump between the minima, so the straight line is a poor path, and its barriers, phonon energies and cross-sections may be far off.", "In r²SCAN the curves leave out one or more points at or between the minima, from where the energy or slope breaks from their trend, so barriers beyond that are less sure.", "In r²SCAN a second electron changes its orbital between the two states, so a real capture probably passes through an excited state."]}, "run_times": ["HSE06 relaxation and search for lower electronic states in our DFT code, 3 runs (155 atoms): 22 to 78 s each on one H200.", "HSE06 in our DFT code: both charges' relaxations, the points of both curves, and the searches for lower electronic states (155 atoms): 276 s on one H200.", "HSE06 relaxation of the perfect supercell, and band edges in the primitive cell, in our DFT code (156 atoms): 19 s on one H200.", "HSE06 electron–phonon couplings with the band edges in our DFT code (155 atoms): 113 s on one H200.", "DD-r²SCAN in our DFT code: both charges' relaxations, the points of both curves, and the searches for lower electronic states (155 atoms): 405 s on one H200.", "DD-r²SCAN relaxation of the perfect supercell, and band edges in the primitive cell, in our DFT code (156 atoms): 17 s on one H200.", "HISS in our DFT code: both charges' relaxations, the points of both curves, and the searches for lower electronic states (155 atoms): 370 s on one H200.", "HISS relaxation of the perfect supercell, and band edges in the primitive cell, in our DFT code (156 atoms): 28 s on one H200.", "r²SCAN in our DFT code: both charges' relaxations, the points of both curves, and the searches for lower electronic states (155 atoms): 707 s on 32 vCPUs (AMD EPYC).", "r²SCAN relaxation of the perfect supercell, and band edges in the primitive cell, in our DFT code (156 atoms): 12 s on one H200."]}